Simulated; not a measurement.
{"formula": "Fr2OsO3", "space_group": "P6_3/mmc", "property": "refractive index and optical absorption", "method": {"name": "r²SCAN+rVV10 by independent particles, moved to HSE06's gap, without excitons, local fields, phonons or spin–orbit coupling", "program": "dft", "known_error": "We have no test on magnets, and in our tests on 54 other crystals with direct gaps over 1.2 eV, it missed the refractive index measured below the gap by 3% on average."}, "notes": ["In a magnet one shift for all transitions is crude, and those within an ion's own shell, which colour many such crystals, are missing. If p, d or f levels of Os form a band edge, spin–orbit coupling mixes them, which can brighten a weak or forbidden transition, though not one that parity forbids.", "Spin–orbit coupling, which is left out, may change the gap and this spectrum.", "The onsets share the error of HSE06's gap. In our one test on a magnet of a 4d or 5d metal HSE06's gap was about 2 eV wider than the measured one, and in 44 magnetic insulators of 3d metals it missed by 0.7 eV on average.", "Coordinates of k are in the reciprocal axes of the conventional cell.", "The remaining notes are on the crystal's structure and ground state.", "Nearly all the compounds of Fr from which the hull is built are copies of like elements' compounds, so a missing competing phase is likelier than usual.", "Without a U, the gap in r²SCAN+rVV10 of a compound with moments on an open d shell can be several times too narrow.", "With spin–orbit coupling a gap in r²SCAN+rVV10 is usually too narrow, so it needn't be nearer the real one than the gap without.", "The magnetic orders were compared without spin–orbit coupling, which is strong on Os, and can change which is lowest.", "r²SCAN+rVV10 can choose the wrong magnetic order, or give one to a crystal that really has none."], "values": {"refractive_index_at_long_wavelengths": 1.81, "electronic_permittivity": 3.26, "refractive_index_at_589_nm": 1.85, "refractive_index_at_589_nm_by_polarisation": {"across c": 1.87, "along c": 1.82}, "birefringence_at_long_wavelengths": 0.051, "birefringence_at_589_nm": 0.045, "abbe_number": 22, "onset_of_direct_absorption_at_1_per_μm_eV": 3.2, "onset_above_band_gap_eV": 0.01, "onset_of_direct_absorption_at_10_per_μm_eV": 3.2, "direct_absorption_at_589_nm_per_μm": 0, "efficiency_of_an_ideal_solar_cell_0.5_μm_thick_by_direct_absorption_percent": 0.6}, "structure": {"cell": {"a": 6.882, "c": 8.35}, "sites": [["Fr", "2a", 0, 0, 0], ["Fr", "2c", "1/3", "2/3", 0.25], ["Os", "2d", "1/3", "2/3", 0.75], ["O", "6h", 0.8158, 0.6316, 0.25]], "relaxed_in": "r²SCAN+rVV10", "starting_structure": "a guess, made by putting other elements into another crystal's structure, with its cell estimated from like compounds, by learned potentials and a fit to DFT's volumes"}, "ground_state": {"method": "r²SCAN+rVV10", "program": "dft", "energy_above_hull_meV_per_atom": 50, "magnetic_order": "antiferromagnetic"}, "notes_on_the_results": {"notes": ["Every transition is moved up by 1.29 eV, which makes the least direct gap 3.20 eV, as in HSE06. That is also its band gap, to within 0.02 eV.", "The transition across r²SCAN+rVV10's least direct gap, at a point near k = (0.17, 0.17, 0.47), is forbidden or nearly so: its Kane energy 2|p|²/m is under 0.01 eV. The first transition at that point whose mean Kane energy is 1 eV or more lies 2.06 eV higher. But absorption is strong just above that gap, so the transition across the least direct gap doesn't describe the edge.", "Up to 10 eV, the mean ε₂, smoothed by 0.1 eV, has peaks of 0.33 at 4.2 eV, 2.9 at 5.6 eV, 4.1 at 6.3 eV and 7.1 at 7.5 eV.", "Sunlight (AM1.5G) offers 1.1 mA/cm² above the band gap of 3.18 eV, of which a film 500 nm thick on a mirror, with no reflection at its front, absorbs 0.2. With only the radiative loss of a perfect absorber with that gap, a film's efficiency would be 0.6%."]}, "run_times": {"this_property": ["HSE06 single point with band energies (12 atoms, 3×3×3 k-mesh, bands at 8 k-points, spin-polarised): 38 s on 32 vCPUs (AMD EPYC).", "r²SCAN+rVV10 single point with independent-particle optics, 2 runs (12 atoms, 180 k-points, spin-polarised): 55 s (1 k-point for the optics, 33 empty bands) and 9.9 min (71 empty bands, k·p interpolation between the k-points) on 16 vCPUs (Intel Xeon).", "Together these used 3.2 vCPU-hours."]}}